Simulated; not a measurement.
{"formula": "Sc6As3TeS2", "space_group": "C2/m", "property": "optical response and colour of a metal", "method": {"name": "r²SCAN", "program": "dft", "known_error": "In our tests on 21 metals, its reflectance near 633 nm missed the measured one by 4 percentage points in the median, but by 19 to 28 in copper, TiN and AuAl₂, and in an earlier test by 38 in VN."}, "notes": ["The spectrum is that of independent particles, without local fields or spin–orbit coupling. The free electrons' damping isn't calculated, but taken as 0.1 eV. The transitions between bands are smeared by 0.1 eV, and their lifetimes, which would smooth peaks and dips, are left out.", "A reflectance is a flat surface's at normal incidence, and the colour is that of its mirror reflection in daylight. They and ε are means over polarisations. The film is free-standing and has that mean ε, and the sunlight is AM1.5G. The sphere is far smaller than the wavelength, and a value for a range is a mean over photon energy.", "The lowest plasmon is taken as the first energy at which ε₁ rises through zero with an ε₂ under 2, or under 5 if that zero is sharp. The strongest peak of energy loss can lie far higher. Over 8 eV ε₁ often grazes zero, so the plasmon can be many eV wide, and another zero could have counted. Its energy hasn't been tested against measurement."], "structure": {"cell": {"a": 16.822, "b": 3.858, "c": 7.764, "beta": 103.24}, "sites": [["Sc", "4i", 0.1682, 0, 0.0846], ["Sc", "4i", 0.1769, 0, 0.5895], ["Sc", "4i", 0.4972, 0, 0.2248], ["As", "2a", 0, 0, 0], ["As", "4i", 0.3369, 0, 0.668], ["Te", "2c", 0, 0, 0.5], ["S", "4i", 0.331, 0, 0.1639]], "relaxed_in": "r²SCAN", "starting_structure": "a calculated one from the Alexandria database"}, "values": {"unscreened_plasma_energy_of_free_electrons_eV": 3.79, "least_unscreened_plasma_energy_over_polarisations_eV": 3.16, "polarisation_of_plasmon_and_onset": "in the direction in which the crystal conducts best", "lowest_plasmon_eV": 17.92, "interband_onset_eV": null, "reflectance_percent": {"450 nm": 33, "550 nm": 29, "633 nm": 27, "650 nm": 27}, "permittivity_at_633_nm": {"ε1": 5.8, "ε2": 6.0}, "interband_ε2": {"0.5 eV": 21, "0.75 eV": 5.2, "1 eV": 3.1, "1.25 eV": 2.5, "1.5 eV": 3.7, "2 eV": 5.9, "3 eV": 8.5, "5 eV": 9.1}, "colour_CIELAB": {"L*": 61, "a*": 0, "b*": -5, "C*": 5}, "sunlight_absorbed_by_an_opaque_piece_percent": 58, "daylight_through_a_10_nm_film_percent": 51, "width_of_hyperbolic_range_eV": 0.0, "absorption_of_a_small_sphere_in_water_um2_per_um3": {"400 to 700 nm": 13, "700 to 1350 nm": 16}, "mean_interband_ε2_from_800_to_2500_nm": 5.0}, "ground_state": {"method": "r²SCAN", "program": "dft", "energy_above_hull_meV_per_atom": 52, "magnetic_order": "none"}, "notes_on_the_results": {"notes": ["The free electrons' plasma energy is 3.79 eV (4.3 nearly perpendicular to the bc plane, 3.9 along b and 3.2 at 6° from c). The plasmon is given for light polarised in the direction in which the crystal conducts best. That polarisation's ε₁ first rises through zero at 1.36 eV, but with an ε₂ of 3.4 that is too damped to count as a plasmon. With such a loss a zero counts only if its width is under a fifth of its energy, and this one's width is 0.33 eV. The lowest zero that is sharp, or has little loss, is the plasmon at 17.92 eV.", "Up to 8 eV, the mean ε₂ of the transitions between bands has a local peak of 9.2 at 5.0 eV. For light polarised in the direction in which the crystal conducts best, the ε₂ of the transitions between bands is already over 1 at 0.3 eV, the lowest energy that is looked at, so no onset is given. A clear window, in which it stays under 1 just above the plasmon, is looked for only where the plasmon lies under 5 eV.", "At 633 nm, depending on the polarisation, the reflectance runs from 26 to 29%, a contrast of 3 points.", "Between 0.5 and 5 eV, a small sphere of it in water absorbs with its most prominent peak at 1.23 eV, where its cross-section for each volume is 41 μm² per μm³ and ε is −3.8 + 2.5i for the polarisation that absorbs most. The sphere's plasmon needs ε₁ near −3.5 and a small ε₂.", "From 5.57 eV to 6.91 eV, ε₁ is negative for one polarisation and positive for another, and that is the widest of several such stretches. But to count as hyperbolic it has to be larger in size than ε₂ in both, and no such range is 0.05 eV wide. Within that stretch it comes nearest at 5.80 eV, where ε is −0.51 + 7.5i at 48° from a and 0.85 + 6.8i at 35° from c."]}, "run_times": {"this_property": ["r²SCAN single point with independent-particle optics (12 atoms, 288 k-points, 144-point k-mesh for the optics, 172 bands, k·p interpolation between the k-points): 44 s on 16 vCPUs (AMD EPYC)."]}}